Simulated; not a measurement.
{"formula": "Ge4Sb2Te7", "space_group": "R-3m", "property": "lattice thermal conductivity", "of": {"temperature_K": 300}, "method": {"name": "harmonic phonons by finite displacements in r²SCAN+rVV10", "program": "Our DFT code for the forces and phonopy 4.13 for the interpolation, with our own scripts for the force constants and sums", "known_error": "In our tests of r²SCAN, 11 of 136 crystals with a measured structure had an imaginary mode, and in 7 crystals whose lowest mode was at 20i to 73i cm⁻¹, VASP's lay within 9 cm⁻¹ of it."}, "notes": ["The values leave out spin–orbit coupling.", "The remaining notes are on the crystal's structure and ground state.", "The ground state's two gaps alone don't show whether spin–orbit coupling has inverted the bands.", "Without spin–orbit coupling, a narrow gap in r²SCAN+rVV10 of a compound of Sb, Te, Hg or Tl can be too wide as well as too narrow.", "With spin–orbit coupling a gap in r²SCAN+rVV10 is usually too narrow, unless the bands are inverted, so it needn't be nearer the real one than the gap without."], "caution": "Some of these results are doubtful; see the notes after them.", "structure": {"cell": {"a": 4.23, "c": 72.338}, "sites": [["Ge", "6c", 0, 0, 0.0708], ["Ge", "6c", 0, 0, 0.3098], ["Sb", "6c", 0, 0, 0.4553], ["Te", "3a", 0, 0, 0], ["Te", "6c", 0, 0, 0.1456], ["Te", "6c", 0, 0, 0.2394], ["Te", "6c", 0, 0, 0.3804]], "relaxed_in": "r²SCAN+rVV10", "starting_structure": "a calculated one, made by putting other elements into a structure from the Materials Project or the Crystallography Open Database and relaxing it with the learned potential PET-OMat"}, "values": {"conductivity_W_per_m_K": null}, "ground_state": {"method": "r²SCAN+rVV10", "program": "our DFT code", "energy_above_hull_meV_per_atom": 27, "magnetic_order": "none"}, "notes_on_the_results": {"notes": ["No conductivity was calculated, since the Boltzmann equation needs every phonon to be real.", "With so small a gap the electrons are smeared by 0.15 eV, as a metal's are, which can put some of them across it.", "There are imaginary modes at 4 of the 4 wavevectors that were calculated. The lowest calculated mode is 81i cm⁻¹ at Γ. It has 62% of its kinetic energy on Ge and 33% on Te, and moves the atoms mostly perpendicular to c. Ge moves furthest. So the crystal would distort at 0 K, unless zero-point motion prevents it. Heat can make such a structure stable, which harmonic phonons can't show."]}, "run_times": {"this_property": ["Our DFT code, r²SCAN+rVV10 single point, 50 runs: from 10 s (13 atoms, 200 k-points) to 3.2 min (26 atoms, 100 k-points) on 16 vCPUs (AMD EPYC), summing to 61 min.", "phonopy, phonon spectrum and thermal properties from given force constants (13 atoms): 2 s on 4 vCPUs (Intel Xeon).", "phonopy, phonon density of states from given force constants (13 atoms): 1 s on 4 vCPUs (Intel Xeon).", "Together these used 16 vCPU-hours."]}}